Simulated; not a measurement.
{"formula": "MgSeO4", "space_group": "Cmcm", "property": "point defect", "of": {"defect": "Cu on Mg's site"}, "method": {"name": "HSE06 supercell at one k-point, with the atoms held where r²SCAN left them after a search in PBEsol, and corrected for its size", "program": "VASP 6.6.1, with our DFT code for the band gap and the permittivities, and pydefect 0.10.1 for the correction", "known_error": "Twelve levels of V to Ni in five semiconductors, none an oxide or halide, lay 0.2 eV too near the valence band on average and up to 0.75."}, "notes": ["Charges from +1 to −3 were calculated, in a supercell of 96 atoms whose images lie 10.9 Å apart. There, at one mean-value k-point, away from Γ, VASP relaxed 16 defect structures with PBEsol, and then, with r²SCAN, the best at each charge that the defect held. A relaxation stops, often at its first step in the second functional, once it is predicted to gain under 4 meV more in the first or 8 meV in the second, and that gain is counted. One that runs out of steps may have up to 50 meV left. The size correction (after Kumagai and Oba) uses a static permittivity of 5.5 to 9.4 by axis.", "Where Cu has a partly filled d or f shell, its levels are less sure, since its structures and spins come from semilocal functionals, and a hybrid too can misplace such a shell.", "Each charge's spin was chosen at a k-point that splits degenerate levels, and in PBEsol unless another came close there, so a higher one may be the true one. Only the nearest neighbours are listed, so longer bonds may be left out.", "The remaining notes are on the crystal's structure and ground state.", "The gap in r²SCAN is typically 20 to 30% too narrow, by our tests."], "caution": "Some of these results are doubtful; see the notes after them.", "values": {"host_band_gap_eV": 5.34, "stable_charges": [1, 0, -1], "transition_levels": [{"charges": "+1/0", "above_valence_band_eV": 0.2, "below_conduction_band_eV": 5.14}, {"charges": "0/-1", "above_valence_band_eV": 4.18, "below_conduction_band_eV": 1.16}]}, "structure": {"cell": {"a": 5.441, "b": 8.197, "c": 6.504}, "sites": [["Mg", "4a", 0, 0, 0], ["Se", "4c", 0, 0.3517, 0.25], ["O", "8f", 0, 0.2444, 0.0406], ["O", "8g", 0.2472, 0.4717, 0.25]], "relaxed_in": "r²SCAN", "starting_structure": "a calculated one from the Materials Project"}, "ground_state": {"method": "r²SCAN", "program": "our DFT code", "energy_above_hull_meV_per_atom": 0, "magnetic_order": "none"}, "notes_on_the_results": {"notes": ["VASP then ran HSE06 on three of the defect's structures and on the perfect cell, with the atoms held. Those are the states that were stable in r²SCAN or might become so, with any other spin that lay lowest in PBEsol but that neither of the two could hold, and the hybrid hasn't tested any other charge. The valence-band top is the perfect cell's highest level, moved by r²SCAN's step from its k-point to the true top, and the gap of 5.3 eV is HSE06's by our DFT code.", "As the Fermi level rises through the gap, the defect's charge goes from +1 to 0, then −1. (+1/0) lies 0.20 eV above the valence-band top and 5.14 eV below the conduction-band bottom. (0/−1) lies 4.18 eV above the valence-band top and 1.16 eV below the conduction-band bottom.", "Counting from the valence-band top, the study from r²SCAN's energies, in the same gap, has (+1/0) at 1.06 eV; (0/−1) at 3.83 eV.", "At a charge of −1, it has 6 O at 2.00 to 2.23 Å, where Mg had 6 O at 2.02 to 2.14 Å. At a charge of 0, with one unpaired electron and 82% of the atoms' spin on one Cu, it has 6 O at 1.93 to 2.19 Å, where Mg had 6 O at 2.02 to 2.14 Å. At a charge of +1, with two unpaired electrons and 54% of the atoms' spin on one Cu, it has 6 O at 1.95 to 2.08 Å, where Mg had 6 O at 2.02 to 2.14 Å.", "HSE06 often makes so wide a gap too narrow, by a few tenths of an eV or, in the widest, by over 2 eV, so levels may lie further from one edge or both than is given, and one just inside the true gap may be missed."]}, "run_times": {"this_property": ["Our DFT code, r²SCAN single point (12 atoms, 60 k-points): 7 s on 4 vCPUs (AMD EPYC).", "Our DFT code, HSE06 single point with band energies (12 atoms, 45 k-points, bands at 2 k-points): 25 s on 16 vCPUs (AMD EPYC).", "Our DFT code, r²SCAN single point with band energies (12 atoms, 180 k-points, bands at 4 k-points): 11 s on 4 vCPUs (AMD EPYC).", "Our DFT code, r²SCAN DFPT Γ-point phonons, permittivity and Born charges with their ground state (12 atoms, 60 k-points, further k-points of its own for the field's response): 22 s on 16 vCPUs (AMD EPYC).", "pydefect, finite-size charge corrections, 18 runs: 2 to 3 s each on 4 vCPUs, summing to 40 s.", "Its runs, timed or not, include those on the perfect crystal, and the semilocal search for the defect's structures."]}}